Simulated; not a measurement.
{"film": "amorphous In–Ga–Zn oxide (In:Ga:Zn = 5:1:3)", "defect": "two H in an oxygen vacancy", "method": "Plane-wave PAW DFT in VASP 6.6.1, with the potentials In_d, Ga_d_GW, Zn, O and H, at 450 eV, in a periodic amorphous cell of about 72 metal atoms, made self-consistent at the one k-point (¼, ¼, ¼). Each run begins with a rough one in PBEsol, which in a charged cell gives a BRMIX warning, as it starts from neutral atoms. Every run is a single point at a structure that r²SCAN relaxed in our DFT code, in a cell that a learned potential had quenched. A defect's structure is a minimum from a search about one site. It needn't be the lowest there, nor its charge the stable one. The cell has one defect for about 100 O, and a uniform background cancels any charge. Its O are matched to the perfect film's by the least movement, which also names any vacant site, and a distance from the defect is from the nearest of that site and its H. r²SCAN and LAK are meta-GGAs, and HSE06 is a screened hybrid. A quadrupole coupling, as NMR sees it, is C_Q = eQV_zz/h, where V_zz is the largest principal value in size of the electric field gradient at the nucleus, with the atoms at rest and no spin. η is that tensor's asymmetry, from 0 to 1, and near 1 the sign of C_Q means little. Q is 2.85783 for ²H, −25.58 for ¹⁷O, 772 for ¹¹⁵In, 107 for ⁷¹Ga and 122 for ⁶⁷Zn, in mb (Pyykkö, Mol. Phys. 116, 1328, 2018), the last good to 8%. The cores are frozen, so their polarisation is left out. The atoms described are any H, any hydroxyl's O, the nearest metal to any H on metal and, where electrons are trapped, the nearby metal or pair of metals whose spheres gain most s electrons in r²SCAN. Beside an H, those must also match the metals that hold the electrons in our DFT code. If that leaves no O or no metal, the most changed one is added, which is that within 4 Å whose 1s level the defect moves most, up or down. In, Ga and Zn count as bonded to O within 2.65, 2.35 and 2.5 Å, and to H within 2.45, 2.2 and 2.25, and H to O within 1.3.", "film's_making": "The film is modelled by 6 cubic, periodic and stoichiometric cells of 168 atoms, with no surface and no hydrogen of their own. A learned potential cooled each from a melt, at 10 K/ps from 1,900 to 700 K, at no pressure. 2 more of this film's cells were dropped for beginning to crystallise. r²SCAN relaxed the cells to zero pressure, though a cube keeps a shear stress of about 1 GPa, and aged them: it put a vacancy (neutral, and +2) or a proton at each O, or a hydride beside each metal atom, relaxed, undid that and relaxed again, and kept any form that was over 0.04 eV lower with no O–O or metal–metal bond. A wider search can still find lower ones. A sputtered or ALD film isn't made so, and its structure may differ.", "known_errors": "Against PySCF's r²SCAN with all electrons in 11 small molecules, the gradients at In, Ga and Zn were on average 10 to 12% too small with the usual potentials, and 2 to 4% with semicore ones, which free the next s and p shells. With either they were about 4% too small at O, and 3% too large at H. In four cells of amorphous InGaZnO₄, semicore potentials raised In's by 10%, Ga's by 9% and Zn's by 4%. No value here is corrected for that. In five defects' cells with the usual potentials, a cutoff of 600 eV or four k-points moved an element's in r²SCAN by under 1% on average. No larger cell was tried, and no second code has repeated a film.", "lab_check": "Against seven measured couplings of Zn, Ga and O in crystalline oxides and hydroxides, r²SCAN's median miss was 20%, which misses our bar of 15%, LAK's 20% and HSE06's 18%. r²SCAN's were 20 to 26% too small at three Ga, 43% at the one Zn, and up to 17% too large at three O. With semicore potentials, which we tried afterwards, its median miss was 18%. We found none at In or H, or in a film.", "series": "Quadrupole couplings: pairs of H in oxygen vacancies in amorphous In–Ga–Zn oxide (In:Ga:Zn = 5:1:3)", "cell": {"name": "cell 6, site 143", "atoms_with_no_defect": "In40 Ga8 Zn24 O96", "side_Å": 12.89, "film's_density_g/cm³": 6.31}, "charge": "0", "hydrogen_is": "two H on metals", "metals_about_the_vacant_site_in_the_perfect_film": "In2Zn2", "atoms_within_4_Å_of_the_defect_or_described_below,_by_their_numbers_in_this_cell,_xyz_in_Å": "the vacant site: -0.68 -0.03 -0.69; H 167: 0.00 0.00 0.00; H 168: -1.77 0.40 -1.39; Zn 55: -2.94 -0.23 -0.40; Zn 64: -1.95 -0.22 -2.99; In 39: -0.59 1.69 0.43; In 19: 0.01 -1.76 0.81; O 142: -3.73 1.57 -0.33; O 96: -1.21 1.36 -3.71; O 90: -2.16 -1.45 0.90; O 147: 2.26 -0.79 -1.25; O 83: 0.88 1.74 1.88; O 125: 1.96 -1.36 1.46; O 141: -2.33 -2.04 -2.81; Zn 69: -1.07 3.00 -2.70; O 162: -1.84 1.12 2.09; In 13: -4.33 1.71 -2.36; O 103: 0.09 -3.02 -0.92; O 144: -3.98 0.05 -3.57; O 101: -4.43 -1.41 -0.78; O 74: 0.02 3.22 -1.01; In 27: 3.41 -0.10 0.35; O 154: -3.11 3.45 -2.26; O 161: 0.74 -1.80 -3.32; Ga 47: -2.18 -0.63 2.64; In 23: 2.16 0.03 -3.15; O 128: -0.85 -1.87 3.17; Zn 57: -3.15 3.78 -0.36; O 164: -1.64 3.44 0.87; In 14: -0.12 1.36 3.65; In 15: 2.01 -2.81 -1.84; O 120: 1.74 2.05 -3.04; In 12: -0.78 -3.36 -2.88; In 5: 2.08 3.16 -1.28", "nuclei": [{"nucleus": "²H of atom 167", "is": "an H on metal", "neighbours_(and_how_many_O_each_metal_has)": "In at 1.84 Å (4 O), In at 1.94 Å (5 O); nearest O at 2.70 and 2.71 Å; H at 2.29 Å", "C_Q_MHz": {"r²SCAN": 0.063, "LAK": 0.065, "HSE06": 0.065}, "η": {"r²SCAN": 0.16, "LAK": 0.15, "HSE06": 0.17}}, {"nucleus": "²H of atom 168", "is": "an H on metal", "neighbours_(and_how_many_O_each_metal_has)": "Zn at 1.66 Å (3 O), Zn at 1.73 Å (3 O); nearest O at 2.51 and 2.57 Å; H at 2.29 Å", "C_Q_MHz": {"r²SCAN": 0.043, "LAK": 0.044, "HSE06": 0.045}, "η": {"r²SCAN": 0.95, "LAK": 0.96, "HSE06": 0.98}}, {"nucleus": "¹⁷O of atom 144", "is": "the most changed O within 4 Å", "neighbours_(and_how_many_O_each_metal_has)": "In at 2.08 Å (5 O), In at 2.09 Å (5 O), Zn at 2.13 Å (3 O), In at 2.45 Å (6 O)", "from_the_defect_Å": 3.12, "in_the_perfect_film": "In at 2.05 Å (5 O), In at 2.05 Å (5 O), In at 2.21 Å (6 O)", "moved_from_there_Å": 0.29, "in_the_perfect_film_in_r²SCAN": {"C_Q_MHz": 5.91, "η": 0.23}, "C_Q_MHz": {"r²SCAN": 3.31, "LAK": 3.07, "HSE06": 3.57}, "η": {"r²SCAN": 0.25, "LAK": 0.27, "HSE06": 0.23}}, {"nucleus": "¹¹⁵In of atom 39", "is": "the nearest metal to an H on metal", "neighbours": "O at 2.06, 2.09, 2.15 and 2.19 Å; H at 1.84 Å; nearest metal Zn at 3.15 Å", "from_the_defect_Å": 1.84, "in_the_perfect_film": "O at 2.06, 2.08, 2.08, 2.15 and 2.22 Å; nearest metal Zn at 3.20 Å", "moved_from_there_Å": 0.14, "in_the_perfect_film_in_r²SCAN": {"C_Q_MHz": -178, "η": 0.66}, "C_Q_MHz": {"r²SCAN": -209, "LAK": -211, "HSE06": -219}, "η": {"r²SCAN": 0.6, "LAK": 0.61, "HSE06": 0.62}}, {"nucleus": "⁶⁷Zn of atom 55", "is": "the nearest metal to an H on metal", "neighbours": "O at 1.94, 1.95 and 1.97 Å; H at 1.66 Å; nearest metal Zn at 2.77 Å", "from_the_defect_Å": 1.66, "in_the_perfect_film": "O at 1.97, 1.99, 2.00, 2.12 and 2.26 Å; nearest metal Zn at 2.81 Å", "moved_from_there_Å": 0.39, "in_the_perfect_film_in_r²SCAN": {"C_Q_MHz": 22.4, "η": 0.29}, "C_Q_MHz": {"r²SCAN": 24.3, "LAK": 24.7, "HSE06": 24.6}, "η": {"r²SCAN": 0.46, "LAK": 0.46, "HSE06": 0.48}}], "other_atoms_within_4_Å": {"columns": "the atom (and its neighbours), its distance from the defect in Å, C_Q in MHz in the perfect film in r²SCAN, the same here in r²SCAN, LAK and HSE06, and η here in r²SCAN", "rows": ["Zn 64 (3 O and 1 H, was 4 O) 1.73 -13.5 -36.3 -36.3 -38.1 0.43", "In 19 (5 O and 1 H, was 5 O) 1.94 -201 191 190 199 0.51", "O 142 (In2Zn2, was In2Zn) 2.51 3.03 2.43 2.34 2.54 0.57", "O 96 (GaZn2) 2.57 4.11 5.24 4.90 5.43 0.41", "O 90 (InGaZn2) 2.60 2.85 -1.48 -1.36 -1.60 0.80", "O 147 (In3) 2.70 4.92 4.92 4.55 5.15 0.31", "O 83 (In3) 2.71 4.16 4.30 3.86 4.61 0.26", "O 125 (In4) 2.79 -3.55 -2.57 -2.32 -2.71 0.90", "O 141 (In2Zn, was In2Zn2) 2.89 4.09 4.73 4.36 5.01 0.08", "Zn 69 (4 O) 2.99 -24.4 -23.6 -23.9 -24.6 0.54", "O 162 (In3Ga) 3.00 -2.65 -2.15 -2.07 -2.21 0.93", "In 13 (5 O) 3.03 356 252 248 264 0.34", "O 103 (In4) 3.09 1.76 -1.98 -1.86 -2.11 0.89", "O 101 (InGaZn2) 3.28 -3.66 -3.38 -3.31 -3.46 0.51", "O 74 (In2Zn2) 3.34 2.47 2.62 2.60 2.66 0.35", "In 27 (5 O) 3.43 169 -180 -178 -188 0.99", "O 154 (In2Zn2) 3.44 1.19 -1.22 -1.16 -1.25 0.07", "O 161 (In4, was In4Zn) 3.47 -2.16 2.42 2.17 2.67 0.75", "Ga 47 (5 O) 3.48 10.6 9.1 9.3 9.4 0.85", "In 23 (5 O) 3.76 -148 167 164 177 0.86", "O 128 (In2Ga2, was InGa2) 3.77 -4.18 4.14 3.83 4.38 0.85", "Zn 57 (5 O, was 4 O) 3.78 -19.1 -16.9 -17.2 -17.5 0.85", "O 164 (In2Zn2) 3.79 -1.93 -1.77 -1.59 -1.90 0.45", "In 14 (6 O) 3.90 162 216 215 225 0.72", "In 15 (6 O) 3.92 171 112 111 120 0.15", "O 120 (In2Zn) 3.96 4.57 5.21 4.87 5.42 0.44", "In 12 (5 O) 3.99 291 -162 -158 -170 0.77", "In 5 (5 O) 3.99 231 223 220 234 0.94"]}, "run_times": ["r²SCAN ground state, with core levels and field gradients, in VASP, 2 runs (168 to 169 atoms): 766 to 816 s each on 16 vCPUs (AMD EPYC, Intel Xeon).", "LAK ground state, with core levels and field gradients, in VASP (169 atoms): 702 s on 16 vCPUs (Intel Xeon).", "HSE06 ground state, with core levels and field gradients, in VASP (169 atoms): 3,418 s on 16 vCPUs (AMD EPYC)."]}